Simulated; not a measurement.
{"formula": "BaAu2ZnSn", "space_group": "I-4m2", "property": "plasma frequency and Fermi velocity", "method": {"name": "r²SCAN", "program": "The DFT code and BoltzTraP2 26.3.1", "known_error": "In our tests on 28 metals, its plasma frequencies missed the measured ones by 13% in the median and were mostly too high, most of all in the magnets Fe and FeSn, at 1.7 and 2.6 times the measured."}, "notes": ["BoltzTraP2 interpolated the bands from 387 irreducible k-points. The sums over the Fermi surface are at 300 K, without spin–orbit coupling. The plasma frequency is Drude's, unscreened. All electrons are taken to have one mean free path λ, which isn't calculated. Correlations that make electrons heavier are left out."], "structure": {"cell": {"a": 4.654, "c": 11.39}, "sites": [["Ba", "2a", 0, 0, 0], ["Au", "4e", 0, 0, 0.3751], ["Zn", "2c", 0, 0.5, 0.25], ["Sn", "2d", 0, 0.5, 0.75]], "relaxed_in": "r²SCAN", "starting_structure": "a calculated one from the Alexandria database"}, "values": {"plasma_frequency_eV": 4.48, "rms_fermi_velocity_1e5_m_per_s": 7.04, "resistivity_times_mean_free_path_1e-16_ohm_m2": 18.6, "lowest_plasma_frequency_eV": 3.67, "highest_plasma_frequency_eV": 4.83, "resistivity_times_mean_free_path_along_best_axis_1e-16_ohm_m2": 15.4, "resistivity_times_mean_free_path_along_worst_axis_1e-16_ohm_m2": 31.9}, "ground_state": {"method": "r²SCAN", "program": "dft", "energy_above_hull_meV_per_atom": 44, "magnetic_order": "none"}, "notes_on_the_results": {"notes": ["The plasma frequency is 4.83 eV in the ab plane and 3.67 along c, with a root mean square of 4.48. On their own k-mesh, these sums have 0.38 states per eV and atom at the Fermi level.", "The resistivity times λ is 15.4 × 10⁻¹⁶ Ω m² in the ab plane and 31.9 along c, with a harmonic mean of 18.6."]}, "run_times": {"this_property": ["r²SCAN single point with band energies, 4 runs (5 atoms, 400 k-points): from 20 s (bands at 65 k-points) to 52 s (bands at 320 k-points) on 4 vCPUs (AMD EPYC), summing to 2.5 min.", "r²SCAN single point with band energies (5 atoms, 400 k-points, bands at 387 k-points): 10 s on 16 vCPUs (AMD EPYC).", "BoltzTraP2, band interpolation and Boltzmann transport, 3 runs (5 atoms, 4 bands): from 9 s (65 irreducible k-points) to 9 s (387 irreducible k-points) on 4 vCPUs (AMD EPYC), summing to 27 s.", "Together these used 14 vCPU-minutes."]}}